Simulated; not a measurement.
{"formula": "NaTbSi2O6", "space_group": "P2_1/c", "property": "refractive index and optical absorption", "method": {"name": "r²SCAN by independent particles, moved to HSE06's gap, without excitons, local fields, phonons or spin–orbit coupling", "program": "our DFT code", "known_error": "We have no test with 4f electrons held in the core, and in our tests on 54 other crystals with direct gaps over 1.2 eV, it missed the refractive index measured below the gap by 3% on average."}, "notes": ["The 4f electrons of Tb are held in the core, so every transition from or to them is missing, and the real crystal can absorb light below these onsets.", "The onsets share the error of HSE06's gap. In our tests on 19 crystals other than halides to which it gave over 6 eV, HSE06 missed the measured gap, mostly an edge of absorption, by 0.65 eV on average, and was usually too narrow.", "The remaining notes are on the crystal's structure and ground state.", "Tb is calculated as trivalent, with its 4f electrons held in the core, so their moment and levels are left out. Its PAW file is pslibrary's, regenerated with an added f projector that was set by agreement with VASP.", "Tb's filled 4f level can really lie above the anions' bands, and narrow the gap greatly.", "The gap in r²SCAN is usually too narrow, unless a real 4f level lies inside it."], "structure": {"cell": {"a": 5.42, "b": 13.767, "c": 7.614, "beta": 109.69}, "sites": [["Na", "4e", 0.1357, 0.2287, 0.0521], ["Tb", "4e", 0.0189, 0.5073, 0.7523], ["Si", "4e", 0.4187, 0.6374, 0.0669], ["Si", "4e", 0.4286, 0.6412, 0.6429], ["O", "4e", 0.2015, 0.5615, 0.0802], ["O", "4e", 0.2121, 0.5673, 0.5157], ["O", "4e", 0.268, 0.136, 0.8337], ["O", "4e", 0.2856, 0.1239, 0.3027], ["O", "4e", 0.3147, 0.7482, 0.0813], ["O", "4e", 0.3868, 0.6229, 0.8451]], "relaxed_in": "r²SCAN", "starting_structure": "a calculated one from the Materials Project"}, "values": {"refractive_index_at_long_wavelengths": 1.62, "electronic_permittivity": 2.62, "refractive_index_at_589_nm": 1.63, "refractive_index_at_589_nm_by_polarisation": {"at 6° from c": 1.62, "along b": 1.63, "nearly perpendicular to the bc plane": 1.65}, "birefringence_at_long_wavelengths": 0.024, "birefringence_at_589_nm": 0.025, "abbe_number": 66, "onset_of_direct_absorption_at_1_per_μm_eV": 6.94, "onset_above_band_gap_eV": 0.43, "onset_of_direct_absorption_at_10_per_μm_eV": 8.13, "direct_absorption_at_589_nm_per_μm": 0, "efficiency_of_an_ideal_solar_cell_0.5_μm_thick_by_direct_absorption_percent": 0.0}, "ground_state": {"method": "r²SCAN", "program": "our DFT code", "energy_above_hull_meV_per_atom": 0, "magnetic_order_without_4f_moments": "none"}, "notes_on_the_results": {"notes": ["Every transition is moved up by 1.09 eV, which makes the least direct gap 6.53 eV, as in HSE06. That is also its band gap, to within 0.02 eV.", "The transition across r²SCAN's least direct gap, at Γ, is forbidden or nearly so: its Kane energy 2|p|²/m is under 0.01 eV. The first transition at that point whose mean Kane energy is 1 eV or more lies 1.56 eV higher.", "Direct absorption that is under 1 per μm, but can still matter in a thick piece, begins at the least direct gap of 6.53 eV.", "Some polarisation reaches 1 per μm at 6.88 eV, and at 7.23 eV all of them do, a spread of 0.35 eV. The first polarisation lies along b and the last perpendicular to the bc plane, 90° apart.", "Up to 14 eV, the mean ε₂, smoothed by 0.1 eV, has peaks of 3.0 at 9.4 eV and 2.8 at 11.4 eV."]}, "run_times": {"this_property": ["Our DFT code, HSE06 single point with band energies (40 atoms, 12 k-points, bands at 6 k-points): 6.4 min on 16 vCPUs (AMD EPYC).", "Our DFT code, r²SCAN single point with independent-particle optics (40 atoms, 40 k-points, 264 bands, k·p interpolation between the k-points): 57 s on 16 vCPUs (AMD EPYC).", "Our DFT code, r²SCAN single point with independent-particle optics (40 atoms, 40 k-points, 1 k-point for the optics, 94 empty bands): 24 s on 16 vCPUs (AMD EPYC).", "Together these used 2.1 vCPU-hours."]}}